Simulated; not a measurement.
{"property": "binding of a point defect to a dislocation", "host": "GaN", "host_structure": "wurtzite", "dislocation": "perfect basal screw dislocation", "burgers_vector": "1/3⟨11-20⟩, 3.18 Å long", "line": "⟨11-20⟩", "form": "shuffle set, in the middle of a six-membered ring (rings as seen along the line)", "defect": "P in place of N", "series": ["Substitutes for N, and its vacancy, at the perfect basal screw dislocation (shuffle set) in GaN, by defect", "P in place of N at the dislocations of GaN, by dislocation"], "definition": "The defect's energy in the perfect crystal less that at its best place found at the core, each over the same cell without it, so that a positive value means attraction. The defect is defined by the atoms added and removed, and may take any shape. The main value has the Fermi level at the middle of each method's own gap, and on each side the charge that HSE06 makes stable there, among those found. The cores' own bands keep their filling.", "cell": "A periodic cell of 576 atoms, 12.7 Å long along the line, has two straight dislocations of opposite sign. Each lies 16 Å from the nearest other, and the cell was strained to cancel its mean stress, except along the line. They were begun undissociated, and the cell is too small for widely split partials. One dislocation takes the defect.", "method": "Plane-wave PAW DFT in our DFT code, at 0 K, with no vibrations or spin–orbit coupling. Every run has a cutoff of 330 eV (the middle of its fade, and below the program's default for many elements) and Gaussian smearing of 0.01 eV. r²SCAN relaxed the structures, at its own lattice. The values in HSE06 and a dielectric-dependent r²SCAN hybrid (18.4% exact exchange, which is 1/ε∞ in r²SCAN) are single points on those. Each supercell's energy follows our DFT code's search for lower electronic states, magnetic ones included. The reference is a perfect supercell of 576 atoms with the same length along the line. Forces are under 0.02 eV/Å, at the k-point (¼, ¼, ¼). Charged cells have Kumagai and Oba's correction, with r²SCAN's static permittivity (a mean of 9.9), and the two cells are aligned by the potential at the atoms farthest from the cores. A charge counts only where our own test finds its carriers bound to the defect, and not spread through the cell or along a core. A carrier that only a hybrid's own relaxation would trap is missed.", "search": "At the core the learned potential PET-MAD made 58 relaxations, from unlike sites and from random leaps. At each charge of the main search another learned potential relaxed 38 starts. DFT relaxed 15 structures: the lowest of those and some sites picked for their strain or bonding, and at other charges its own lowest and some with a bond opened. The perfect crystal was searched likewise, with 6 in DFT.", "known_errors": "This kind of calculation missed its small check against measurements. In Si, r²SCAN binds neutral O 44% and neutral B 90% more strongly than measured, and neutral Au 53% more weakly, though measurements average over sites. A weaker check of sites, mostly against images of nitride alloys, passed with 9 of 10: in eight cases in GaN, AlN and diamond (four from one experiment) r²SCAN puts the solute on the observed side of the core, as its size alone would, and in GaN it picks the dislocation that gathers more Al, but not the one that gathers more Mg. Binding energies in other hosts, and the charge levels, are unchecked. In 15 repeats, a cell with 1.8 times the atoms changed r²SCAN's binding by 0.025 eV (3%) on average, and by up to 0.08 eV (20%) for a charged dopant in GaAs. In 5, a longer line changed it by 0.016 eV (1%) on average. In 29 random cases, two searches from different seeds, one twice as wide and neither with exchanges of atoms, gave main values within 0.05 eV in 25. For a vacancy and an interstitial in SiC they differed by 0.6 and 0.7 eV (19 and 66%). In 6 cases the energy at some charge differed by over 0.1 eV, so the other charges and the levels are less sure. On 67 bindings in 14 semiconductors, r²SCAN in VASP differed by 0.024 eV (2%) on average, and at most by 0.18 eV (43%), for Cu in InP. That leaves out five in which VASP ended in another spin state, and those in which it gave no value. In 58 tests of r²SCAN, PBEsol and RPBE on small cells, these settings gave forces within 0.5% of those at 600 eV with the default cores.", "charge": {"at_the_core": 0, "in_the_perfect_crystal": 0}, "binding_energy_eV": {"r²SCAN": 1.05, "HSE06": 1.11, "dielectric-dependent r²SCAN hybrid": 1.09}, "agreement": "All find attraction. They span 0.06 eV, or 6% of their mean size.", "by_charge": {"+2": {"r²SCAN at the core": "1 N at 1.76 Å, 0.0 μB", "r²SCAN in the perfect crystal": "1 N + 3 Ga at 1.92–2.25 Å, 0.0 μB, and metastable, as freeing carriers to a band gains 1.19 eV"}, "+1": {"r²SCAN at the core": "4 Ga + 2 N at 2.31–2.88 Å, 1.0 μB", "r²SCAN in the perfect crystal": "4 Ga at 2.21–2.22 Å, 1.0 μB", "binding_eV": {"r²SCAN": 1.55}}, "0": {"r²SCAN at the core": "4 Ga at 2.26–2.29 Å, 0.0 μB", "r²SCAN in the perfect crystal": "4 Ga at 2.20–2.21 Å, 0.0 μB", "binding_eV": {"r²SCAN": 1.05, "HSE06": 1.11}}, "−2": {"r²SCAN at the core": "leaves electrons in a band", "r²SCAN in the perfect crystal": "leaves electrons in a band"}}, "charge_levels": {"about": "Transitions between the charges that count, in eV above the perfect crystal's valence edge, so with no shallow, hydrogen-like ones. HSE06 has only the charges that r²SCAN makes stable in or near its gap, at the core or in the crystal. The core's are given only within the window in which the clean core stays neutral, as judged by the clean array's bands and by opening a bond to trap two carriers, with like trials of one. Here it's narrowed by a deeper trap, which separate runs found by relaxing a guest's charged form without the guest.", "r²SCAN": {"crystal's_gap": 2.37, "in_the_perfect_crystal": "none found", "window": [0.16, 2.15], "at_the_core": {"+2/0": 0.7}, "binding_eV_with_the_Fermi_level_at_the_window's_ends": [2.13, 1.05]}, "HSE06": {"crystal's_gap": 3.21, "in_the_perfect_crystal": {"+1/0": 0.05}, "window": [0.24, 2.98], "at_the_core": {"+2/0": 1.29}, "binding_eV_with_the_Fermi_level_at_the_window's_ends": [3.21, 1.11]}}, "by_place": {"about": "r²SCAN's binding at each unlike place that it relaxed, with the charge 0 there and in the perfect crystal.", "columns": ["x from the core's middle (Å)", "y", "the clean site's volume (% over the crystal's)", "nearest atoms", "binding (eV)"], "rows": [[0.9, 1.1, 3.2, "4 Ga at 2.26–2.29 Å", 1.05], [-0.7, -1.4, 2.6, "4 Ga at 2.21–2.33 Å", 0.93], [2.0, -1.4, -1.8, "4 Ga at 2.21–2.25 Å", 0.39], [-9.1, -6.6, -0.1, "4 Ga at 2.20–2.21 Å", 0.0, "between the dislocations"], [-1.1, -0.2, 2.6, "1 N + 1 Ga at 1.74–2.14 Å", -0.5]]}, "structures_in_r²SCAN": {"about": "Of the main states. Atoms are given in Å from the guest, with z along the line, and at the core y normal to (0001). The crystal's nearest neighbours are 1.95 Å apart. A Löwdin charge depends on its basis, and suits only a comparison of the two places.", "clean_core": {"period_ang": 3.18, "in_6.37_ang_of_line": {"rings_of_3_4_5_or_7_atoms": {}, "atoms_without_their_four_usual_neighbours": {}}, "shortest_and_longest_bonds_ang": {"Ga–N": [1.9, 2.14]}, "least_and_greatest_bond_angle_deg": [91, 130]}, "at_the_core": {"ang_from_the_core's_middle": 1.4, "clean_site's_Voronoi_volume_percent_over_the_crystal's": 3.2, "clean_site's_neighbours": {"Ga": 4}, "electron's_potential_energy_at_the_clean_site_over_the_far_atoms'_eV": 0.04, "nearest_atoms": "4 Ga at 2.26–2.29 Å", "ang_off_its_site": 0.07, "host_atoms_that_moved_over_0.3_bonds": 0, "Lowdin_charge_e": -0.22, "moment_added_to_the_cell_muB": 0.0, "atoms": ["P 0.00 0.00 0.00", "Ga 1.16 0.75 -1.79", "Ga 1.14 0.75 1.80", "Ga -1.98 0.76 0.82", "Ga 0.13 -2.14 -0.81", "N -2.83 0.02 -0.74", "N 1.13 -2.63 0.86", "Ga -1.70 0.68 -2.43", "Ga 0.12 -1.90 2.43", "N 1.09 2.67 -1.38", "Ga 0.11 3.23 0.29", "Ga -2.67 -1.87 -0.07", "N 0.08 0.03 -3.27", "N 2.93 0.04 1.48", "N 0.06 0.03 3.28", "N -1.77 2.69 0.68", "N 2.94 0.04 -1.79", "N 1.07 2.68 1.88", "N -1.68 -2.60 -1.53", "N -1.65 -2.53 1.69"]}, "in_the_perfect_crystal": {"nearest_atoms": "4 Ga at 2.20–2.21 Å", "ang_off_its_site": 0.02, "host_atoms_that_moved_over_0.3_bonds": 0, "Lowdin_charge_e": -0.21, "moment_added_to_the_cell_muB": 0.0, "relaxation_volume_from_the_cell's_pressure_ang3": 14.4, "atoms": ["P 0.00 0.00 0.00", "Ga 1.04 0.74 -1.79", "Ga 1.04 0.74 1.79", "Ga -2.07 0.74 0.00", "Ga 0.00 -2.21 0.00", "Ga 0.00 3.22 0.00", "N 0.01 0.02 3.25", "N 0.01 0.02 -3.25", "N -1.88 -2.66 0.00", "N 0.95 -2.66 -1.63", "N 0.95 -2.66 1.63", "N -2.83 0.02 -1.63", "N -2.83 0.02 1.63", "N 2.83 0.02 -1.64", "N 2.83 0.02 1.64", "N -1.89 2.68 0.00", "N 0.95 2.68 -1.63", "N 0.95 2.68 1.63"]}}, "run_times": ["r²SCAN relaxation of the host alone in the dipole's cell, with a search for lower electronic states, in our DFT code (576 atoms): 417 s on 32 vCPUs (AMD EPYC).", "a search of a defect's sites and shapes, with the learned potential PET-MAD, 2 runs (576 atoms): 193 to 251 s each on 16 vCPUs (Intel Xeon).", "r²SCAN relaxation of the defect in the dipole's cell, with a search for lower electronic states, in our DFT code, 15 runs (576 atoms): 28 to 100 s each on one H100.", "relaxations with a learned potential, and not DFT, 8 runs (576 atoms): 4 to 17 s each on one shared H100.", "r²SCAN relaxation of the host after the guest has left, in the dipole's cell, with a search for lower electronic states, in our DFT code (576 atoms): 38 s on one H100.", "HSE06 single point of the defect in the dipole's cell, with a search for lower electronic states, in our DFT code, 2 runs (576 atoms): 62 s each on one H100.", "HSE06 single point of the host alone in the dipole's cell, with a search for lower electronic states, in our DFT code (576 atoms): 57 s on one H200.", "r²SCAN relaxation of carriers that the clean core traps, in the dipole's cell, with a search for lower electronic states, in our DFT code, 4 runs (576 atoms): 450 to 2,179 s each on 32 vCPUs (AMD EPYC, Intel Xeon).", "dielectric-dependent r²SCAN hybrid single point of the defect in the dipole's cell, with a search for lower electronic states, in our DFT code (576 atoms): 76 s on one H100.", "dielectric-dependent r²SCAN hybrid single point of the host alone in the dipole's cell, with a search for lower electronic states, in our DFT code (576 atoms): 71 s on one H200.", "r²SCAN relaxation of the host alone in the perfect supercell, with a search for lower electronic states, in our DFT code (576 atoms): 513 s on 32 vCPUs (AMD EPYC).", "r²SCAN relaxation of the defect in the perfect supercell, with a search for lower electronic states, in our DFT code, 6 runs (576 atoms): 29 to 69 s each on one H100.", "HSE06 single point of the defect in the perfect supercell, with a search for lower electronic states, in our DFT code, 2 runs (576 atoms): 61 to 104 s each on one H100.", "HSE06 single point of the host alone in the perfect supercell, with a search for lower electronic states, in our DFT code (576 atoms): 57 s on one H200.", "dielectric-dependent r²SCAN hybrid single point of the defect in the perfect supercell, with a search for lower electronic states, in our DFT code (576 atoms): 77 s on one H100.", "dielectric-dependent r²SCAN hybrid single point of the host alone in the perfect supercell, with a search for lower electronic states, in our DFT code (576 atoms): 70 s on one H200."]}